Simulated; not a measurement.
{"material": "amorphous Ge₃₈Sb₂₈Te₃₄", "family": "selector and phase-change alloys", "design": {"base": "Ge", "second": "Te", "second_percent": 34, "third": "Sb", "third_percent": 28, "fourth": null, "fourth_percent": 0}, "nominal_atomic_percent": {"Ge": 38.0, "Sb": 28.0, "Te": 34.0}, "method": "One cell of this glass, which learned potentials quenched from the melt and DFT then relaxed. One cell's values scatter about the glass's. The melts were cooled under a load, which was chosen to bring six trial glasses near their measured densities. So fast a quench leaves more disorder than a real glass has, and the composition may really crystallise or unmix. The cells were relaxed in r²SCAN+rVV10 at one k-point, without spin, first by VASP and then more tightly by our DFT code, which moved this cell's atoms by up to 0.03 Å. The density, the neighbours, the spectrum and HSE06's levels are our DFT code's, of the cells as it left them. The moduli, the formation energy and any dielectric constant are VASP's, of the cells as VASP had left them. A cell counts as relaxed if no force is over 0.15 eV/Å. A learned potential proposes how the ions follow a strain or a field, and directions in which it slides are pinned. That can leave one cell's modulus a fifth too high. The moduli are Voigt's averages, an upper bound. Neighbours are counted within 0.4 Å of the sum of their covalent radii but not across four-membered rings, and their means are over the atoms. The mean bond length averages each kind of bond's median. The formation energy is from the elements' crystals and molecules, whose runs had their own cutoff and k-meshes, with no correction. The electrons' responses are plain r²SCAN's. The spectrum is our DFT code's, of independent electrons on a 2×2×2 mesh, with the empty bands raised by HSE06's shift. Tauc's line is fitted where α is 100,000 to 400,000 per cm. The index is at 1550 nm, from that spectrum alone. The index leaves out the defects' absorption, below the Tauc gap or under 0.25 eV in r²SCAN. A nearly gapless cell's index can be a fifth from the others'. In plain r²SCAN this cell's gap is 0.32 eV at Γ, but 0.09 eV on the spectrum's mesh, so a gap at Γ overstates its band gap.", "check_against_measurements": {"summary": "Against measurements on chalcogenide films and glasses, this method's mean error, and its root-mean-square error in a change, were: density 3% low and 4% (32 cases, and 1 with no value); Young's modulus 14% low and 20% (32 cases); index 7% high and 11% (18 cases); dielectric constant κ 4% high and 24% (8 cases, and 2 with no value); Tauc gap 22% low and 29% (27 cases). Over amorphous materials of all sorts, they were 1% high and 2% for 50 bond lengths, and 1% high and 13% for 53 coordination numbers. Between like materials the Tauc gap did no better than predicting no change. There were too few cases to judge dielectric constant κ. No formation energy or thermal conductivity was compared. The check didn't have our DFT code's relaxation, spectra and levels, so the errors with those are untested.", "properties": {"density": {"bar": "met", "least_change_taken_as_resolved": "10%"}, "Young's modulus": {"bar": "missed, with an error in a change of 20%, against a bar of 13% and 44% for predicting no change", "least_change_taken_as_resolved": "22%"}, "refractive index": {"bar": "missed, with an error in a change of 11%, against a bar of 3.5% and 22% for predicting no change", "least_change_taken_as_resolved": "13%"}, "mean bond length": {"bar": "missed, with an error in a change of 2.7% among films, against a bar of 2% and 22% for predicting no change", "least_change_taken_as_resolved": "4%"}, "mean coordination number": {"bar": "missed, with an error in a change of 13% (15% among films), against a bar of 10% and 69% for predicting no change", "least_change_taken_as_resolved": "17%"}}, "failed": {"Tauc gap, between like materials": "an error in a change of 29%, against a bar of 9% and 24% for predicting no change"}}, "atoms_in_the_cell": {"Ge": 38, "Sb": 28, "Te": 34}, "density_g_per_cm3": 5.782, "youngs_modulus_gpa": null, "mean_coordination": 3.22, "mean_bond_length_angstrom": 2.738, "formation_energy_ev_per_atom": 0.099, "refractive_index": 5.298, "bulk_modulus_gpa": null, "shear_modulus_gpa": null, "hse06_gap_between_levels_at_gamma_ev": 0.457, "failures": ["It gave no response to a field. As VASP had left it, its gap in r²SCAN is under 0.25 eV, which is too narrow for a finite field."], "structure_from_the_learned_potential": {"cubic_cell_side_angstrom": 14.488, "positions_angstrom": {"Ge": [[14.449, 9.662, 7.105], [4.692, 7.316, 6.979], [13.641, 2.633, 1.566], [10.859, 12.008, 1.229], [6.8, 0.201, 5.717], [2.884, 5.283, 10.978], [6.214, 7.317, 9.028], [0.09, 14.318, 4.236], [0.296, 2.495, 12.019], [8.791, 10.803, 1.915], [7.28, 4.981, 12.52], [5.797, 3.148, 1.092], [5.47, 11.571, 2.276], [13.332, 6.197, 9.387], [1.661, 3.341, 1.292], [3.798, 13.503, 1.973], [2.243, 6.531, 6.71], [2.004, 9.518, 11.725], [8.535, 8.046, 8.629], [14.468, 1.088, 8.016], [5.159, 4.478, 13.622], [0.701, 9.071, 13.824], [12.652, 1.115, 3.305], [9.697, 3.156, 0.698], [10.653, 14.095, 2.725], [9.062, 3.187, 12.638], [0.631, 13.57, 11.069], [8.864, 1.282, 2.175], [3.688, 14.275, 7.575], [11.118, 8.95, 3.81], [5.127, 12.815, 9.036], [7.474, 12.177, 8.351], [10.336, 10.395, 5.707], [9.857, 7.191, 10.709], [3.581, 7.54, 11.9], [11.759, 4.288, 1.553], [1.574, 5.621, 0.201], [12.24, 3.022, 4.882]], "Sb": [[11.911, 6.925, 7.139], [9.274, 8.165, 2.052], [2.44, 11.299, 4.996], [1.322, 12.369, 2.521], [7.827, 13.374, 12.402], [14.182, 11.133, 10.423], [4.873, 9.903, 6.172], [9.187, 3.733, 8.638], [10.634, 4.905, 3.894], [7.873, 9.994, 6.794], [0.149, 4.191, 5.292], [1.253, 13.274, 13.717], [9.189, 6.109, 6.917], [10.307, 10.372, 13.335], [6.038, 5.656, 5.294], [5.737, 8.885, 11.116], [11.548, 12.549, 9.836], [3.844, 2.778, 2.974], [14.293, 3.888, 8.17], [7.517, 7.979, 4.351], [4.209, 3.066, 11.639], [11.834, 9.71, 7.819], [1.323, 11.911, 7.647], [3.48, 11.386, 13.326], [14.183, 7.347, 1.145], [4.003, 6.777, 14.433], [10.618, 13.071, 5.32], [12.749, 6.868, 4.37]], "Te": [[4.112, 13.805, 4.608], [5.532, 1.712, 7.578], [12.941, 1.643, 13.76], [3.736, 5.515, 3.635], [0.504, 5.276, 12.227], [12.666, 10.747, 2.7], [6.488, 4.811, 9.91], [11.549, 2.396, 7.328], [0.84, 8.82, 4.786], [1.611, 1.731, 5.363], [5.094, 9.036, 3.302], [2.22, 0.719, 9.676], [8.292, 1.313, 10.908], [2.416, 9.78, 1.186], [8.103, 7.471, 12.737], [13.724, 11.227, 13.52], [9.058, 14.138, 7.551], [3.985, 10.42, 9.117], [10.778, 4.449, 10.982], [4.977, 13.525, 11.58], [2.69, 4.432, 8.453], [8.438, 11.183, 10.544], [0.966, 7.832, 8.783], [13.442, 13.196, 6.453], [6.781, 0.701, 0.663], [11.958, 6.215, 14.318], [10.961, 13.031, 12.609], [11.866, 8.713, 11.59], [7.538, 12.123, 3.845], [7.801, 2.316, 4.364], [7.811, 4.853, 1.435], [2.434, 1.889, 13.654], [6.872, 10.894, 0.109], [12.961, 0.536, 10.311]]}}, "structure_relaxed_by_dft": {"cubic_cell_side_angstrom": 14.451, "positions_angstrom": {"Ge": [[0.069, 9.623, 6.914], [4.764, 7.256, 7.007], [13.648, 2.657, 1.614], [10.962, 11.952, 1.251], [6.751, 0.368, 5.693], [2.907, 5.244, 10.998], [6.259, 7.279, 9.047], [0.093, 14.372, 4.258], [0.327, 2.338, 12.076], [8.779, 10.903, 1.967], [7.307, 4.991, 12.451], [5.817, 3.151, 1.136], [5.384, 11.484, 2.247], [13.352, 6.333, 9.403], [1.69, 3.393, 1.32], [3.746, 13.492, 1.923], [2.306, 6.496, 6.654], [1.982, 9.518, 11.569], [8.555, 8.075, 8.62], [14.133, 1.108, 7.956], [5.223, 4.441, 13.598], [0.683, 9.012, 13.724], [12.656, 1.215, 3.375], [9.694, 3.157, 0.714], [10.779, 14.05, 2.71], [9.061, 3.205, 12.653], [0.591, 13.417, 10.828], [8.953, 1.223, 2.157], [3.636, 14.245, 7.53], [11.067, 8.945, 3.768], [5.073, 12.756, 8.999], [7.374, 12.039, 8.393], [10.257, 10.477, 5.616], [9.914, 7.126, 10.637], [3.548, 7.534, 11.885], [11.753, 4.322, 1.56], [1.563, 5.674, 0.259], [12.236, 3.116, 4.929]], "Sb": [[11.933, 6.971, 7.122], [9.244, 8.251, 1.965], [2.49, 11.172, 4.663], [1.17, 12.547, 2.442], [7.68, 13.344, 12.516], [13.717, 11.015, 10.41], [4.83, 9.803, 6.207], [9.238, 3.635, 8.615], [10.567, 4.935, 3.92], [7.814, 9.927, 6.722], [0.185, 4.275, 5.445], [1.208, 13.204, 13.499], [9.228, 6.072, 6.975], [10.271, 10.263, 13.382], [6.134, 5.597, 5.306], [5.719, 8.85, 11.099], [11.185, 12.616, 9.942], [3.85, 2.81, 3.017], [14.218, 3.953, 8.269], [7.537, 7.93, 4.285], [4.248, 3.012, 11.639], [11.859, 9.783, 7.677], [1.48, 11.891, 7.264], [3.458, 11.331, 13.246], [14.075, 7.42, 1.154], [4.015, 6.725, 14.373], [10.55, 13.176, 5.315], [12.677, 6.86, 4.342]], "Te": [[4.069, 13.756, 4.586], [5.414, 1.823, 7.534], [12.972, 1.501, 13.859], [3.801, 5.553, 3.641], [0.553, 5.138, 12.261], [12.787, 10.573, 2.668], [6.465, 4.749, 9.875], [11.387, 2.137, 7.19], [0.99, 8.595, 4.648], [1.663, 1.791, 5.365], [5.073, 8.92, 3.307], [2.105, 0.76, 9.562], [8.268, 1.333, 11.001], [2.339, 9.854, 1.148], [8.192, 7.431, 12.705], [13.635, 11.195, 13.395], [8.809, 14.071, 7.568], [3.95, 10.34, 9.142], [10.827, 4.364, 10.946], [4.89, 13.531, 11.519], [2.593, 4.357, 8.477], [8.398, 11.133, 10.627], [1.062, 7.877, 8.708], [13.412, 13.04, 6.335], [6.742, 0.668, 0.799], [11.929, 6.203, 14.234], [10.816, 13.016, 12.769], [11.906, 8.629, 11.632], [7.404, 12.193, 3.836], [8.125, 2.33, 4.403], [7.813, 4.857, 1.501], [2.512, 1.857, 13.713], [6.881, 10.869, 0.089], [12.885, 0.548, 10.344]]}}, "structure_as_vasp_had_left_it": {"cubic_cell_side_angstrom": 14.467, "positions_angstrom": {"Ge": [[0.071, 9.64, 6.934], [4.768, 7.262, 7.012], [13.667, 2.657, 1.615], [10.979, 11.969, 1.256], [6.751, 0.382, 5.686], [2.913, 5.246, 11.011], [6.266, 7.287, 9.053], [0.101, 14.387, 4.26], [0.325, 2.323, 12.088], [8.795, 10.913, 1.972], [7.315, 4.995, 12.465], [5.824, 3.156, 1.142], [5.399, 11.492, 2.245], [13.365, 6.342, 9.422], [1.696, 3.39, 1.321], [3.767, 13.512, 1.924], [2.306, 6.5, 6.652], [1.986, 9.538, 11.568], [8.565, 8.087, 8.622], [14.122, 1.11, 7.96], [5.225, 4.442, 13.611], [0.684, 9.017, 13.731], [12.675, 1.219, 3.382], [9.711, 3.16, 0.71], [10.795, 14.067, 2.72], [9.072, 3.208, 12.666], [0.58, 13.433, 10.835], [8.97, 1.227, 2.157], [3.629, 14.268, 7.536], [11.089, 8.958, 3.768], [5.071, 12.772, 9.005], [7.376, 12.048, 8.401], [10.276, 10.493, 5.618], [9.93, 7.136, 10.64], [3.55, 7.545, 11.897], [11.771, 4.327, 1.562], [1.565, 5.677, 0.261], [12.249, 3.124, 4.935]], "Sb": [[11.948, 6.98, 7.131], [9.262, 8.254, 1.961], [2.495, 11.178, 4.673], [1.184, 12.561, 2.433], [7.682, 13.361, 12.538], [13.709, 11.023, 10.424], [4.836, 9.816, 6.208], [9.24, 3.636, 8.631], [10.573, 4.946, 3.923], [7.826, 9.937, 6.716], [0.188, 4.289, 5.45], [1.195, 13.227, 13.52], [9.235, 6.074, 6.976], [10.265, 10.265, 13.402], [6.149, 5.594, 5.318], [5.729, 8.863, 11.111], [11.174, 12.631, 9.96], [3.852, 2.805, 3.03], [14.233, 3.96, 8.28], [7.55, 7.935, 4.29], [4.255, 3.003, 11.647], [11.869, 9.798, 7.693], [1.488, 11.915, 7.278], [3.462, 11.36, 13.26], [14.091, 7.43, 1.161], [4.02, 6.735, 14.39], [10.564, 13.2, 5.332], [12.703, 6.866, 4.346]], "Te": [[4.087, 13.759, 4.596], [5.418, 1.832, 7.542], [12.98, 1.491, 13.879], [3.805, 5.555, 3.653], [0.554, 5.136, 12.275], [12.815, 10.585, 2.666], [6.472, 4.75, 9.882], [11.389, 2.134, 7.191], [0.986, 8.605, 4.659], [1.668, 1.798, 5.373], [5.078, 8.926, 3.306], [2.097, 0.77, 9.574], [8.293, 1.33, 11.01], [2.338, 9.866, 1.147], [8.2, 7.442, 12.712], [13.644, 11.204, 13.411], [8.803, 14.091, 7.575], [3.948, 10.35, 9.149], [10.839, 4.373, 10.959], [4.887, 13.549, 11.533], [2.598, 4.357, 8.485], [8.405, 11.143, 10.641], [1.067, 7.884, 8.723], [13.428, 13.052, 6.341], [6.752, 0.666, 0.806], [11.943, 6.212, 14.249], [10.818, 13.028, 12.799], [11.921, 8.64, 11.66], [7.414, 12.208, 3.841], [8.154, 2.341, 4.408], [7.826, 4.866, 1.492], [2.523, 1.843, 13.731], [6.897, 10.876, 0.082], [12.883, 0.554, 10.357]]}}, "notes_on_the_results": {"why_null": "Values of youngs_modulus_gpa, bulk_modulus_gpa and shear_modulus_gpa that aren't known to be sound are left out."}, "run_times": ["melt and quench on a learned NEP in LAMMPS, and an anneal on PET-MAD-S 1.6, 6 runs (100 atoms): 1,028 to 1,397 s each on 4 vCPUs (AMD EPYC).", "r²SCAN+rVV10 relaxation in our DFT code, 6 runs (100 atoms): 57 to 140 s each on 8 vCPUs (AMD EPYC).", "r²SCAN optical spectrum and HSE06 levels in our DFT code, 6 runs (100 atoms): 104 to 200 s each on 16 vCPUs (AMD EPYC, Intel Xeon)."]}